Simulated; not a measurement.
{"formula": "CsAu", "space_group": "Pm-3m", "property": "the gap in a hybrid whose share of exact exchange follows the crystal's screening", "method": {"name": "a dielectric-dependent hybrid, starting from the crystal as relaxed in r²SCAN", "program": "dft", "run_in": "DD-r²SCANH with spin–orbit coupling", "in_general": "DD-r²SCANH is r²SCAN with a share 1/ε∞ of exact exchange at every range. Elements beyond Ni bring spin–orbit coupling, except beside some lanthanides. Zero-point motion, narrowing wide gaps by up to 1 eV, is omitted. Allowing for both, over 39 solids (Riemelmoser et al., 2026, Nat. Commun. 17, 8323) its mean error was 0.1 eV for gaps under 4.5 eV and 0.4 above. HSE06 rivals it only below 2 eV. The DFT code gives the permittivity and the levels, and our own scripts find the band edges among them.", "caveats": ["This hybrid has no fitted number, but its authors chose r²SCAN as its base by agreement with measured band gaps, and this crystal may have been among those compared."]}, "notes": ["The DFT code calculated the crystal as relaxed in r²SCAN, with no atom moved, in the dielectric-dependent hybrid DD-r²SCANH, which here is r²SCAN with 19.6% exact exchange at every range.", "That share is the inverse of the electronic permittivity, which by perturbation theory in r²SCAN is 5.09."], "values": {"band_gap_by_DD-r²SCANH_in_eV": 1.84, "excess_of_the_least_direct_gap_over_the_band_gap_by_DD-r²SCANH_in_eV": 0.26, "electronic_permittivity_by_r²SCAN": 5.09}, "structure": {"cell": {"a": 4.274}, "sites": [["Cs", "1a", 0, 0, 0], ["Au", "1b", 0.5, 0.5, 0.5]], "relaxed_in": "r²SCAN", "starting_structure": "a measured one from the Crystallography Open Database"}, "notes_on_the_results": {"notes": ["Band gap in DD-r²SCANH, with spin–orbit coupling: 1.84 eV, indirect, from R to X. The least direct gap is 2.10 eV, at R. Without the coupling the band gap is 1.87 eV."]}, "run_times": {"this_calculation": ["r²SCAN DFPT permittivity and Born charges with their ground state (2 atoms, 256 k-points, 800-point k-mesh for the field's response in a reduced basis): 32 s on 4 vCPUs (AMD EPYC).", "r²SCAN-based global hybrid single point (2 atoms, 256 k-points): 5 s on 16 vCPUs (AMD EPYC).", "r²SCAN+SOC single point with band energies (2 atoms, 5×5×5 k-mesh, with a search for the band edges over many further k-points): 10 s on 4 vCPUs (AMD EPYC).", "r²SCAN-based global hybrid+SOC single point (2 atoms, 256 k-points): 45 s on 16 vCPUs (Intel Xeon).", "Together these used 16 vCPU-minutes."]}}